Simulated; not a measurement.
{"film": "RuAl", "face": "RuAl(100)", "precursor": "Ru(CO)5", "co_reactants": ["Al(CH3)3", "H2"], "about": "A calculated cycle of thermal atomic layer deposition (ALD), in growth on one face of the film itself, so it says nothing of nucleation on another material. Its values are calculated, and use a measurement only where they say so. The precursor and the process may never have been tried, and volatility wasn't calculated. * marks an adsorbed species, (g) a gas and (s) a solid. Formulas show which atoms are joined, and no multiple bonds.", "caveat": "In rev-vdW-DF2's tests of this slab with Cl, CO and an adatom, a finer k-mesh than the energies' moved an energy of adsorption by up to 0.02 eV (0.9%), a wider cell (where the site was the same) by 0.02 eV (0.9%), and more held layers by 0.02 eV (1.2%), where the percentages are of those energies' mean size.", "series": ["Thermal ALD on RuAl(100) with Al(CH3)3 and then H2, in which the metal's precursor changes", "Thermal ALD on RuAl(100) from Ru(CO)5, in which the co-reactant changes", "Thermal ALD from Ru(CO)5 and Al(CH3)3 and then H2, in which the film or its face changes"], "conditions": "Ru(CO)5 at 10 Pa for 2 s, then Al(CH3)3 at 100 Pa for 10 s, then H2 at 100 Pa for 10 s, each followed by 5 s in vacuum. Single Al(CH3)3 units are in equilibrium with larger molecules, which are taken to land as such units with no barrier.", "method": {"slab": "The slab was cut from the crystal at rev-vdW-DF2's lattice (a = 2.993 Å), and is 8.8 Å thick, with its lowest 57% of atoms held and Al outermost. In rev-vdW-DF2 it had the lowest surface energy of 8 endings of 5 low-index faces that aren't polar, each in its smallest cell, at chemical potentials midway between those of the film's equilibria with its two neighbouring solids.", "dft": "Plane-wave PAW DFT in our DFT code. Each adsorbed fragment and each step was calculated alone on a slab about 11 to 14 Å wide. Learned potentials proposed poses and paths, and rev-vdW-DF2 gave the structures and the adsorbates' harmonic vibrations. r²SCAN+rVV10, optB88-vdW and RPBE are single points on those. optB88-vdW is close kin to rev-vdW-DF2, so their agreement shows little. RPBE has no dispersion, and can leave a molecule unbound on those structures, which acts as a false barrier to its landing, so its kinetics means little for bulky precursors.", "network": "The steps were listed by rule: the loss of each ligand, the scissions of small fragments, chosen transfers of H and of ligands, and the ways to volatile products. A step outside that list may be faster. A metal complex or silane that any of our cycles doses is taken only in the pose in which it lands, even where a step makes it on the face. Some have a form that is lower by 0.2 to about 2 eV, so such a step can be far too slow. No step here joins C* to C2*, which can matter. The co-reactant by itself runs on all this cycle's steps, which depend on the precursor's ligands, so its own deposit, and whether growth counts as self-limited, can differ greatly between cycles on one face.", "rates": "Harmonic transition-state theory, on the adsorbates' own modes less a saddle's lowest, with those under 50 cm⁻¹ raised to that, and ideal gases with their full entropy. There's no tunnelling, and equivalent paths count once. Diffusion and a molecule's landing in its adsorbed state are assumed to have no barrier. An atom joins or leaves a solid, with no barrier, as a bare adatom. On a flat face a lone one usually lies well above the solid, so the last ligand may leave more easily at a real step or island. A metal atom can also do so with one of the face's O, as at a kink, and in a further run with one halogen. Either can give etching, which may or may not be real. Where DFT's layers of a compound film's own elements, or of Al or Zn, gather into islands, atoms also pass straight between those and the solids, which can speed etching as well as growth, though a step's values are a lone adatom's. Other atoms first have to leave theirs.", "simulation": "Our own mean-field rate equations, with 15 sites a nm² and nothing fitted to measurements, ran from the clean face for up to 100 cycles. Residues can go on building up for thousands, so even a growth that isn't marked as still changing may later fall, or stop. By-products never return, one with a metal, Si or B but no C or H leaves no faster than its vapour pressure in that functional allows (where it isn't also a reactant, and the calculated solids and 100 Pa of O2 can make it up; RPBE's is often many powers of ten above the others', and can give false etching), and the face keeps its structure. In a cycle, residues stay on top and block the face, and a solid that their chemical potentials favour is only noted. The precursor was also run by itself, on the steps that all its cycles on this face share, and once more with its metal's carbides, nitrides, oxides and phosphides free to grow and one atomic layer of the film within reach. Any carbon of its own can also become graphite, with no barrier, in a third such run, and in no other. In those three its own O, and its N except on a nitride, are crowded as its other fragments are. No other solid has a surface of its own, so the model can miss the growth of an oxide that ends a real window. The cycles ended sooner only where they repeated exactly, or were very slow to integrate. Any others are marked as still changing if their deposit varied by over 5% plus 0.005 atoms a nm² in the last 30, unless they swing. A swing's mean can depend on the time steps. The metal and each calculated compound of the film's two elements can grow, with no barrier to nucleation or to mixing, though a bare metal atom reaches a compound only through its pure solid, and one atomic layer of the earlier film can react in each cycle, or in the whole of a reactant's run by itself. Many windows rest on that depth. Bare foreign adatoms that are under 1e-20 a site name no solid, unless the face also holds islands of them, or bare carbon chains.", "crowding": "A fragment's binding weakens as in DFT's layers of it, or of one with the same two or more atoms other than H, and steeply beyond the densest, which a small cell can make too sharp for a large ligand. Any other, and NH3, is raised by the layer's spreading pressure times its van der Waals footprint, and if it's volatile by at most its binding. Any attraction in DFT's layers is left out, unless single atoms gather into islands. A gas with a calculated vapour pressure counts as volatile above 1e-4 Pa, a sharp switch that can itself start or stop the growth. Only this cycle's own layers lend their curves, so another cycle on this face may crowd the same fragment differently. A molecule that may lie on top of the layer takes almost no room, so one that evaporates slowly can pile up past a layer. A metal complex's saddle is raised as its reactants are, and any other by the mean of its two sides. There are no hydrogen bonds between unlike species, so NH3 and H2O are hindered too much. In 5678 of our rev-vdW-DF2 calculations of a fragment or a saddle in a layer of another, made after this rule was chosen, the mean rise was 0.52 eV, and 0.80 eV by this rule, whose mean error was 0.50 eV (77% of the rises' mean size). 40% of those layers were of O, CO, Cl or F, and 75% on pure metals. A full layer can jam, since a step's products need their whole size in it, which can give a false lack of growth. Growth can be very sensitive to those sizes: making one residue 7% smaller cut one cycle's a hundredfold, and giving fragments that differ only in H their own sizes, in place of one, moved some onsets by over 200 K, in several functionals alike. The model also assumes that H crowds only H, that bare metal atoms crowd only each other, that a co-reactant's own O, N, halogen, Si, B, Al or Zn species crowd only each other (but for O beside a halide or oxide precursor), and that all the rest crowd each other. In DFT's layers those groups do crowd each other. The assumption stands in for a real layer's defects and for reactions on top of it, so the groups' amounts can add up to more than a real face holds. One further run has a single group."}, "checks_against_measurements": ["This model missed our pass mark against published processes (70% of each outcome right, and temperatures within 50 K, better than guessing their median and 75% in order). So did an earlier version, whose cases guided its changes. It ran at its own doses, on flat faces, and is fitted to no case, but wasn't built blind to any. Growth counted, self-limited or not, at any temperature that the paper tried, unless one foreign solid stayed favoured. The figures are rev-vdW-DF2's. Its new cases are too few for a pass. Of 6 processes that grew the metal, it grew it in 3, but all of those are just old cases with one more dose. In 6 that grew an oxide or a nitride, it grew no metal, but nothing else either. For 7 precursors, its temperatures of decomposition were a mean 219 K from the published ones (42% of the absolute temperature; +162 K with its sign), or 120 K (23%; +40 K) if their carbon can become graphite, against 85 K for guessing their median. Many of the published ones are only upper bounds, and one is disputed. On the old cases, which are no test of the changes, it grew the metal in 19 of the 24 that did (RPBE in 4, and rev-vdW-DF2 in 2 if every adsorbate crowds every other), and wrongly in 3 of the 11 that didn't. It was off by 78 K (16%; +58 K) in 18 lowest reported temperatures of growth, against 47 K for guessing, and by 267 K (50%; +255 K) in 8 of decomposition, or 126 K (24%; +37 K) with graphite, against 86 K. Temperatures outside 50 to 650 °C count as those ends, and without graphite 9 of the 15 precursors didn't decompose below 650 °C. Most of the processes that grew the metal burn the ligands of Ru, Rh or Ir, and none confirms the model's growth from a chloride, or of a silicide or an aluminide.", "Against the tabulated enthalpies of 26 whole reactions of 12 precursors (halides, carbonyls and RuO₄), for each molecule of precursor, the mean absolute error was 1.57 eV (47% of the mean size) in rev-vdW-DF2, 1.59 (47%) in r²SCAN+rVV10, 1.94 (57%) in optB88-vdW and 1.76 (52%) in RPBE. Every one was too far uphill in every method, so the methods' spread doesn't show this error. VASP repeated three of them in all but RPBE, and was a further 0.05 to 0.36 eV uphill (2% to 13% of the error). In rev-vdW-DF2, 93 differences between them of over 0.3 eV (5.1 on average) were 15% off, and 95% had the right sign. So rev-vdW-DF2 missed our pass mark (0.5 eV and 15%). For 3 that burn two precursors' ligands, the mean absolute error was 5.53 eV (8.9% of the mean size) in rev-vdW-DF2, 4.46 (7.1%) in r²SCAN+rVV10, 5.67 (9.1%) in optB88-vdW and 4.88 (7.8%) in RPBE. So rev-vdW-DF2 missed our pass mark (the same).", "Against 15 barriers of small molecules on Ru, Rh, Ir and NiAl, derived from measurements (three are those of functionals that match molecular beams, one of them RPBE), the mean absolute error was 0.41 eV (46% of the mean size) in rev-vdW-DF2, 0.50 (55%) in r²SCAN+rVV10, 0.35 (39%) in optB88-vdW and 0.16 (18%) in RPBE. On average rev-vdW-DF2 put the 7 from the gas 0.56 eV (77%) too low, the 5 splittings on the surface 0.29 eV (31%) too low and the 3 recombinations 0.28 eV (22%) too high. In rev-vdW-DF2, 29 differences between them of over 0.2 eV (0.87 on average) were 58% off, and 86% had the right sign. So rev-vdW-DF2 missed our pass mark (0.2 eV and 25%, with differences under 50% off and 85% right in sign). RPBE met it. Trends between faces are barely tested. No measured case had a halogen, a precursor or a large ligand, or was on Mo or a silicide.", "Against 9 binding energies of H, O and small molecules on Ru, Rh and Ir, derived from measurements, the mean absolute error was 0.33 eV (29% of the mean size) in rev-vdW-DF2, 0.49 (43%) in r²SCAN+rVV10, 0.33 (29%) in optB88-vdW and 0.29 (25%) in RPBE. In rev-vdW-DF2, all of them were too strong. RPBE's error is mostly that of NH₃ and two alkanes, which it binds too weakly or not at all. In rev-vdW-DF2, 7 differences between them of over 0.2 eV (0.61 on average) were 25% off, and 100% had the right sign. So rev-vdW-DF2 missed our pass mark (0.2 eV and 25%, with differences under 50% off and 85% right in sign). Trends between faces are barely tested. No measured case had a halogen, a precursor or a large ligand, or was on Mo or a compound."], "this_network": {"fragments": 47, "steps": {"with a saddle": 69, "with no saddle on their lowest proposed path": 1}, "layers": 13}, "how_steps_are_given": "Each functional's list is the reaction energy and the barrier (electronic, in eV), and log10 of the rate constant per second at 200, 300 and 400 °C. All are for the bare face, and count from reactants that lie apart, so crowding changes them. A rate is the constant times each reactant's coverage, and a landing's is for one site at its dose's pressure. The bonds and the prefactor are rev-vdW-DF2's, and the prefactor goes with the electronic barrier at 300 °C. The lists of fastest steps rank only scissions, chosen transfers and desorption, and not additions or most other reverse steps, which may be faster.", "cycle": {"simulation": "rev-vdW-DF2's at 400 °C", "outcome": "growth, off the film's composition, with solid C favoured; the co-reactant by itself, from the clean face, goes on depositing its own metal", "its last cycle's balance for each Ru atom, to two figures, without traces but with side reactions, which an endless supply of gas can make huge": "Ru(CO)5(g) + 14 Al(CH3)3(g) + 0.25 H2(g) → 0.086 Ru4Al13(s) + 0.64 RuAl6(s) + 7.3 Al(s) + 1.5 AlH(CH3)2(g) + 0.24 C2H2(g) + 5 CO(g) + 38 CH3(g)", "route": "One closed route along that cycle's net flows, for one unit of RuAl6. Others run beside it, so its net reaction needn't be the balance. By rev-vdW-DF2's free energies, about 1e-2 Pa of each by-product would stop it, and the model lets none build up. On balance this route takes up no H2.", "net": {"reaction": "Ru(CO)5(g) + 6 Al(CH3)3(g) → RuAl6(s) + 5 CO(g) + 18 CH3(g)", "electronic energy, and free energy at 200, 300 and 400 °C with each gas at 1 bar, in eV": {"rev-vdW-DF2": [33.42, 21.58, 19.48, 17.41], "r²SCAN+rVV10": [30.4, 18.56, 16.46, 14.39], "optB88-vdW": [33.47, 21.63, 19.53, 17.45], "RPBE": [31.02, 19.18, 17.08, 15.0]}, "agreement": "The functionals agree on the sign at 300 °C, where they differ by up to 3.07 eV, or 17% of its mean size.", "by_other_methods": {"about": "Enthalpy at 298 K, partly from measurement. The gases and the solid's free atoms are in each method, in Gaussians, with rev-vdW-DF2's vibrations. The atoms condense by their elements' measured enthalpies of sublimation (CRC Handbook, 2000), and a compound forms from its elements in rev-vdW-DF2. It has no spin–orbit coupling, whose lowering of a heavy atom would put deposition further downhill. No rate or simulation uses it. Against the tabulated enthalpies of 12 reductions of gaseous halides and oxides by H₂, the mean absolute error was 0.46 eV (20% of the mean size) in ωB97M-V, 0.55 (23%) in ωB97M(2) and 0.35 (15%) in CCSD(T). So ωB97M-V missed our pass mark (0.5 eV and 15%). On the 26 reactions by which the slabs' methods were checked, the mean absolute error was 0.72 eV (21% of the mean size) in ωB97M-V, 0.85 (25%) in ωB97M(2) and 0.32 (9.4%) in CCSD(T). On the 3 that burn ligands, the mean absolute error was 1.68 eV (2.7% of the mean size) in ωB97M-V, 1.68 (2.7%) in ωB97M(2) and 0.32 (2.1%) in CCSD(T) (on the 1 that gave a value). No scored case had Rh or Ir.", "enthalpy_at_25_°C_eV": {"CCSD(T)": 30.05, "ωB97M-V": 31.1, "ωB97M(2)": 31.83}}}, "doses": [{"dose": "Ru(CO)5", "sum": "Ru(CO)5(g) → Ru(CO)2* + 3 CO(g)", "steps": [{"step": "Ru(CO)5(g) → Ru(CO)5*", "rev-vdW-DF2": [-2.18, 0.0, 3.7, 3.7, 3.6], "r²SCAN+rVV10": [-2.3, 0.0, 3.7, 3.7, 3.6], "optB88-vdW": [-2.15, 0.0, 3.7, 3.7, 3.6], "RPBE": [-0.41, 0.0, 1.1, 0.4, 0.0]}, {"step": "Ru(CO)5* → Ru(CO)4* + CO*", "rev-vdW-DF2": [-0.32, 0.28, 11.8, 12.4, 12.8], "r²SCAN+rVV10": [-0.12, 0.5, 9.4, 10.4, 11.1], "optB88-vdW": [-0.45, 0.13, 13.0, 13.1, 13.1], "RPBE": [-1.0, 0.0, 13.0, 13.1, 13.1], "bonds_at_the_saddle": "Ru–C 2.49 Å", "log10_prefactor": 14.8}, {"step": "Ru(CO)4* → Ru(CO)3* + CO*", "rev-vdW-DF2": [-0.68, 0.03, 12.2, 12.2, 12.3], "r²SCAN+rVV10": [-0.74, 0.0, 12.5, 12.5, 12.5], "optB88-vdW": [-0.66, 0.03, 12.2, 12.2, 12.3], "RPBE": [-0.82, 0.03, 12.2, 12.2, 12.3], "bonds_at_the_saddle": "Ru–C 2.36 Å", "log10_prefactor": 12.5}, {"step": "Ru(CO)3* → Ru(CO)2* + CO*", "rev-vdW-DF2": [0.96, 1.55, -3.7, -0.9, 1.1], "r²SCAN+rVV10": [1.18, 1.76, -6.0, -2.8, -0.6], "optB88-vdW": [0.87, 1.52, -3.4, -0.7, 1.2], "RPBE": [0.83, 1.77, -6.1, -2.9, -0.6], "bonds_at_the_saddle": "Ru–C 3.48 Å", "log10_prefactor": 12.7}, {"step": "CO* → CO(g)", "times": "3", "rev-vdW-DF2": [0.86, 0.86, 6.8, 8.2, 9.2], "r²SCAN+rVV10": [0.86, 0.86, 6.7, 8.2, 9.1], "optB88-vdW": [0.88, 0.88, 6.6, 8.0, 9.0], "RPBE": [0.59, 0.59, 9.6, 10.5, 11.1], "log10_prefactor": 15.7}]}, {"dose": "Al(CH3)3", "sum": "6 Al(CH3)3(g) + Ru(CO)2* → RuAl6(s) + 2 CO(g) + 18 CH3(g)", "steps": [{"step": "Al(CH3)3(g) → Al(CH3)3*", "times": "6", "rev-vdW-DF2": [-1.49, 0.0, 5.0, 4.9, 4.9], "r²SCAN+rVV10": [-1.71, 0.0, 5.0, 4.9, 4.9], "optB88-vdW": [-1.47, 0.0, 5.0, 4.9, 4.9], "RPBE": [-0.55, 0.0, 4.2, 3.4, 2.9]}, {"step": "Al(CH3)3* → Al(CH3)2* + CH3*", "times": "6", "rev-vdW-DF2": [0.43, 0.95, 3.7, 5.4, 6.6], "r²SCAN+rVV10": [0.63, 1.13, 1.8, 3.8, 5.3], "optB88-vdW": [0.37, 0.91, 4.1, 5.8, 6.9], "RPBE": [0.24, 0.85, 4.7, 6.3, 7.3], "bonds_at_the_saddle": "Al–C 3.68 Å", "log10_prefactor": 13.7}, {"step": "Ru(CO)2* → Ru(CO)* + CO*", "rev-vdW-DF2": [1.45, 2.0, -8.7, -5.1, -2.5], "r²SCAN+rVV10": [1.65, 2.22, -11.1, -7.0, -4.2], "optB88-vdW": [1.36, 1.98, -8.6, -5.0, -2.4], "RPBE": [1.35, 2.21, -11.0, -7.0, -4.1], "bonds_at_the_saddle": "Ru–C 3.40 Å", "log10_prefactor": 12.5}, {"step": "Al(CH3)2* → Al(CH3)* + CH3*", "times": "6", "rev-vdW-DF2": [0.34, 0.6, 6.4, 7.4, 8.2], "r²SCAN+rVV10": [0.66, 0.93, 2.8, 4.5, 5.7], "optB88-vdW": [0.33, 0.55, 6.9, 7.9, 8.6], "RPBE": [0.27, 0.68, 5.5, 6.7, 7.6], "bonds_at_the_saddle": "Al–C 3.56 Å", "log10_prefactor": 12.7}, {"step": "Ru(CO)* → Ru* + CO*", "rev-vdW-DF2": [1.42, 1.91, -8.1, -4.6, -2.2], "r²SCAN+rVV10": [1.49, 1.99, -9.0, -5.4, -2.8], "optB88-vdW": [1.35, 1.91, -8.1, -4.6, -2.2], "RPBE": [1.37, 2.17, -10.9, -7.0, -4.2], "bonds_at_the_saddle": "Ru–C 3.42 Å", "log10_prefactor": 12.2}, {"step": "Al(CH3)* → Al* + CH3*", "times": "6", "rev-vdW-DF2": [-0.21, 0.18, 10.7, 11.0, 11.3], "r²SCAN+rVV10": [-0.04, 0.4, 8.4, 9.1, 9.6], "optB88-vdW": [-0.28, 0.11, 11.5, 11.7, 11.8], "RPBE": [-0.32, 0.21, 10.4, 10.8, 11.1], "bonds_at_the_saddle": "Al–C 2.97 Å", "log10_prefactor": 12.7}, {"step": "CO* → CO(g)", "times": "2", "values": "as above"}, {"step": "CH3* → CH3(g)", "times": "18", "rev-vdW-DF2": [2.35, 2.35, -8.4, -4.3, -1.4], "r²SCAN+rVV10": [2.12, 2.12, -5.9, -2.2, 0.3], "optB88-vdW": [2.38, 2.38, -8.7, -4.5, -1.6], "RPBE": [2.03, 2.03, -5.0, -1.5, 1.0], "log10_prefactor": 16.4}, {"step": "Ru* → Ru(s)", "reaction_energy_eV": {"rev-vdW-DF2": -1.54, "r²SCAN+rVV10": -1.83, "optB88-vdW": -1.37, "RPBE": -1.11}}, {"step": "4/13 Ru(s) + Al* → 1/13 Ru4Al13(s)", "times": "13/4", "reaction_energy_eV": {"rev-vdW-DF2": -1.43, "r²SCAN+rVV10": -1.78, "optB88-vdW": -1.38, "RPBE": -1.39}}, {"step": "1/11 Ru4Al13(s) + Al* → 4/11 RuAl6(s)", "times": "11/4", "reaction_energy_eV": {"rev-vdW-DF2": -0.8, "r²SCAN+rVV10": -1.06, "optB88-vdW": -0.71, "RPBE": -0.76}}]}]}, "competing_reactions": {"fastest_steps_of_each_reactant_and_ligand": {"Ru(CO)5*": [{"step": "Ru(CO)5* → Ru(CO)4* + CO*", "values": "as above"}, {"step": "Ru(CO)5* → Ru(CO)5(g)", "rev-vdW-DF2": [2.18, 2.18, -3.3, 0.8, 3.6], "r²SCAN+rVV10": [2.3, 2.3, -4.6, -0.4, 2.6], "optB88-vdW": [2.15, 2.15, -3.0, 1.0, 3.7], "RPBE": [0.41, 0.41, 13.0, 13.1, 13.1], "log10_prefactor": 19.9}], "Al(CH3)3*": [{"step": "Al(CH3)3* → Al(CH3)3(g)", "rev-vdW-DF2": [1.49, 1.49, 3.7, 6.3, 8.1], "r²SCAN+rVV10": [1.71, 1.71, 1.4, 4.4, 6.5], "optB88-vdW": [1.47, 1.47, 3.9, 6.5, 8.2], "RPBE": [0.55, 0.55, 13.0, 13.1, 13.1], "log10_prefactor": 19.4}, {"step": "Al(CH3)3* → Al(CH3)2* + CH3*", "values": "as above"}], "H2*": [{"step": "H2* → H2(g)", "rev-vdW-DF2": [0.05, 0.05, 11.7, 11.7, 11.6], "r²SCAN+rVV10": [0.04, 0.04, 11.8, 11.7, 11.6], "optB88-vdW": [0.06, 0.06, 11.6, 11.6, 11.5], "RPBE": [-0.01, 0.0, 12.3, 12.1, 12.0], "log10_prefactor": 12.1}, {"step": "H2* → 2 H*", "rev-vdW-DF2": [-0.34, 0.86, 1.5, 2.9, 3.9], "r²SCAN+rVV10": [-0.15, 0.84, 1.6, 3.0, 4.0], "optB88-vdW": [-0.44, 0.91, 0.9, 2.4, 3.4], "RPBE": [-0.33, 0.98, 0.2, 1.8, 3.0], "bonds_at_the_saddle": "H–H 1.11 Å", "log10_prefactor": 10.4}], "CO*": [{"step": "CO* → CO(g)", "values": "as above"}, {"step": "CO* → C* + O*", "rev-vdW-DF2": [-0.47, 0.68, 4.5, 5.7, 6.5], "r²SCAN+rVV10": [-0.29, 0.87, 2.5, 4.0, 5.1], "optB88-vdW": [-0.59, 0.61, 5.3, 6.3, 7.0], "RPBE": [-0.27, 1.0, 1.1, 2.9, 4.1], "bonds_at_the_saddle": "C–O 2.13 Å", "log10_prefactor": 11.7}], "CH3*": [{"step": "CH3* → CH2* + H*", "rev-vdW-DF2": [0.78, 1.94, -7.1, -3.8, -1.4], "r²SCAN+rVV10": [1.02, 2.0, -7.7, -4.3, -1.8], "optB88-vdW": [0.7, 2.04, -8.2, -4.7, -2.2], "RPBE": [0.83, 2.09, -8.7, -5.1, -2.5], "bonds_at_the_saddle": "C–H 1.45 Å", "log10_prefactor": 13.3}, {"step": "CH3* → CH3(g)", "values": "as above"}]}, "the_precursor_alone": {"about": "One dose and purge of the precursor on the clean face at 400 °C, in rev-vdW-DF2's simulation.", "gases_given_off_less_taken_up_per_nm2": {"CO(g)": 11, "Ru(CO)5(g)": -3.7}, "left_on_each_nm2": {"Ru(CO)2*": 3.6, "Ru(CO)*": 0.071}, "one_of_its_routes": "Ru(CO)5(g) → Ru(CO)2* + 3 CO(g)", "steps": [{"step": "Ru(CO)5(g) → Ru(CO)5*", "values": "as above"}, {"step": "Ru(CO)5* → Ru(CO)4* + CO*", "values": "as above"}, {"step": "Ru(CO)4* → Ru(CO)3* + CO*", "values": "as above"}, {"step": "Ru(CO)3* → Ru(CO)2* + CO*", "values": "as above"}, {"step": "CO* → CO(g)", "times": "3", "values": "as above"}]}, "by_thermodynamics": {"about": "Each reactant's most favourable overall reaction by itself or with the film, whatever its rate, among the calculated solids and this network's gases, by rev-vdW-DF2's free energy at 300 °C.", "Ru(CO)5": {"reaction": "10/3 RuAl(s) + Ru(CO)5(g) → 5/3 Al2O3(s) + 13/3 Ru(s) + 5 C(s)", "electronic energy, and free energy at 200, 300 and 400 °C with each gas at 1 bar, in eV": {"rev-vdW-DF2": [-15.84, -13.68, -13.25, -12.81], "r²SCAN+rVV10": [-16.92, -14.76, -14.33, -13.89], "optB88-vdW": [-16.55, -14.39, -13.96, -13.52], "RPBE": [-11.03, -8.86, -8.43, -8.0]}, "agreement": "The functionals agree on the sign at 300 °C, where they differ by up to 5.90 eV, or 47% of its mean size."}, "Al(CH3)3": {"reaction": "2 RuAl(s) + Al(CH3)3(g) → Ru2Al3(s) + 3/4 C(s) + 9/4 CH4(g)", "electronic energy, and free energy at 200, 300 and 400 °C with each gas at 1 bar, in eV": {"rev-vdW-DF2": [-2.11, -2.4, -2.47, -2.52], "r²SCAN+rVV10": [-2.29, -2.58, -2.64, -2.7], "optB88-vdW": [-1.95, -2.24, -2.3, -2.36], "RPBE": [-1.98, -2.27, -2.34, -2.4]}, "agreement": "The functionals agree on the sign at 300 °C, where they differ by up to 0.34 eV, or 14% of its mean size."}, "H2": "none"}, "decomposition_in_the_gas": {"method": "Single points in Gaussian bases in our DFT code, on PBE0-D3(BJ) structures, for the single steps that a search with the learned potential OrbMol-v2 found likeliest. Saddles have transition-state theory's rates, and bonds that break without one a ceiling, from rejoining at every collision. The rates are for 10 Pa of the vapour in 100 Pa of N2, and are forward ones alone, so less is lost where the products rejoin. Surfaces, chains and routes of several steps aren't counted, and can be far faster. Against 5 measured rates of silanes' and aluminium alkyls' eliminations at high pressure, the rates were off by a mean factor of 18.1 in ωB97M-V, 19.8 in PBE0-D3(BJ) and 86.0 in r²SCAN-D4. As free-energy barriers, in ωB97M-V, 8 differences between them of over 0.2 eV (0.68 on average) were 29% off, and 100% had the right sign. So ωB97M-V missed our pass mark (tenfold, with differences under 50% off and 85% right in sign). No transition metal's rate was checked, nor the slowing at low pressure. These rates aren't in the simulation.", "Ru(CO)5": {"fastest_at_400_°C": "Ru(CO)5 → Ru(CO)4 + CO", "log10 of a ceiling on the calculated channels' forward rate per second at 200, 300 and 400 °C": {"ωB97M-V": [3.6, 5.0, 5.8], "PBE0-D3(BJ)": [2.6, 4.4, 5.4], "r²SCAN-D4": [2.2, 4.2, 5.2], "ωB97M(2)": [2.8, 4.5, 5.4], "CCSD(T)": [3.7, 5.1, 5.8]}}, "Al(CH3)3": {"fastest_at_400_°C": "Al(CH3)3 → Al(CH3)2 + CH3", "log10 of a ceiling on the calculated channels' forward rate per second at 200, 300 and 400 °C": {"ωB97M-V": [-21.6, -14.8, -9.9], "PBE0-D3(BJ)": [-18.9, -12.6, -8.1], "r²SCAN-D4": [-17.6, -11.4, -7.1], "ωB97M(2)": [-21.1, -14.3, -9.6], "CCSD(T)": [-20.3, -13.7, -9.0]}}, "H2": {"fastest_at_400_°C": "H2 → 2 H", "log10 of a ceiling on the calculated channels' forward rate per second at 200, 300 and 400 °C": {"ωB97M-V": [-39.8, -31.6, -25.8], "PBE0-D3(BJ)": [-38.0, -30.1, -24.5], "r²SCAN-D4": [-39.4, -31.3, -25.6], "ωB97M(2)": [-39.8, -31.6, -25.8], "CCSD(T)": [-40.2, -31.9, -26.1]}}}}, "simulated_growth": {"about": "Simulated every 25 °C. Growth is the metal's atoms a nm² in the last cycle, and counts from 0.15. It's unlimited, as in chemical vapour deposition, if it's over 30 or if a dose of the precursor by itself still deposits over a quarter as much after 200 to 1,900 s of it, on the shared steps, which lack any traps or routes that this cycle's add. That deposit may then still be changing, by tenfold or more. What one reactant deposits otherwise is named at about that share, and etching is a net loss of the metal. Such rates assume an endless supply of gas. Self-limited growth needn't be saturated, since the cycle may clear the residues that stop a reactant by itself. A window is where growth is self-limited, the metal's share of the deposit is within 9 at.% of the film's, the precursor doesn't go on depositing with its residues, and no foreign solid is named. One is named only if it's favoured at the end of every dose (in unlimited growth, of the precursor's), among the elements and the incomplete set of compounds, nearly all binary, that were calculated. The face also has to hold over one atom a nm² of each of its foreign elements, even if only in whole ligands, so a solid may be favoured within a window too. Of several, the one that gains most for each of its atoms is named, though another may be more stable. All four functionals put every checked deposition from a halide, a carbonyl or RuO4 too far uphill, by about half of its enthalpy's mean size, so a lack of growth, or etching, may be false even where they agree.", "doubt": "Any metal from the precursor by itself grows at this compound face's rates, though it would soon cover the face, so such growth may be false. The precursor's carbon has no sink in the model's main runs, so any that stays shuts the face, and limits the growth by assumption. A lack of deposition by the precursor alone, or a window's upper end, is therefore no sign that it's stable. In the other limit, if its carbon can also become graphite with no barrier, which may be too easy, the precursor alone first goes on depositing at 425 °C in rev-vdW-DF2. Only bare C atoms and chains become graphite, so any other fragments can jam the face, and delay that by over 100 K.", "rev-vdW-DF2": {"outcomes": {"50 to 225 °C": "no growth of RuAl, with solid C favoured", "250 to 325 °C": "no growth of RuAl, with solid Al2O3 favoured", "350 °C": "no growth of RuAl, with solid Al2O3 favoured; the co-reactant by itself, from the clean face, goes on depositing its own metal", "375 °C": "the cycles deposit an excess of the co-reactant's metal, with solid Al2O3 favoured; the co-reactant by itself, from the clean face, goes on depositing its own metal", "400 to 425 °C": "growth, off the film's composition, with solid C favoured; the co-reactant by itself, from the clean face, goes on depositing its own metal", "450 to 550 °C": "unlimited growth, off the film's composition, with solid Al2O3 favoured; the co-reactant by itself, from the clean face, goes on depositing its own metal", "575 to 650 °C": "unlimited growth, off the film's composition, with solid C favoured; the co-reactant by itself, from the clean face, goes on depositing its own metal"}, "°C": [100, 150, 200, 250, 300, 350, 400], "Ru in a cycle": [0, 0, 0, 0, 0, 0.018, 0.29], "Al in a cycle": [0, 0, 0, 0, 0.035, 0.36, 3.5], "Ru from the precursor alone, with no sink for its carbon": [0, 0, 0, 0, 0, 0, 0.056], "Ru from the precursor alone, if its residues can form solids, and its carbon graphite, with no barrier": [0, 0, 0, 0, 0, 0, 0.056], "atoms from Al(CH3)3 alone, in one dose after a long exposure of the clean face": [0, 0, 0.0089, 0, 0.028, 0.36, 3.6], "C left in broken ligands by its first dose": [0.017, 0.026, 0.016, 0.0086, 0, 0, 0], "at_350_°C_where_the_cycles_give_no_growth": {"left_on_each_nm2": {"Al*": 8.3, "Ru(CO)2*": 2.9, "Ru(CO)*": 1.1}, "most_limiting_step": "None was confirmed. Making Ru(CO)* → Ru* + CO* ten times faster both ways raises the growth a few cycles later from 0.018 to 0.066, the most of 11 tried that pile up no residue, but that gain fades. Over the last 20 of 200 more cycles the mean growth is 0.025 with that haste, and 0.02 without. No other step was followed so long."}}, "r²SCAN+rVV10": {"outcomes": {"50 to 250 °C": "no growth of RuAl, with solid C favoured", "275 °C": "no growth of RuAl, with solid C favoured; the co-reactant by itself, from the clean face, goes on depositing its own metal", "300 to 350 °C": "no growth of RuAl, with solid Al2O3 favoured; the co-reactant by itself, from the clean face, goes on depositing its own metal", "375 to 450 °C": "the cycles deposit an excess of the co-reactant's metal, with solid Al2O3 favoured; the co-reactant by itself, from the clean face, goes on depositing its own metal", "475 to 500 °C": "the cycles deposit an excess of the co-reactant's metal, off the film's composition, with solid Al2O3 favoured; the co-reactant by itself, from the clean face, goes on depositing its own metal", "525 °C": "unlimited growth, off the film's composition, with solid C favoured; the co-reactant by itself, from the clean face, goes on depositing its own metal", "550 to 625 °C": "unlimited growth, off the film's composition, with solid Al2O3 favoured; the co-reactant by itself, from the clean face, goes on depositing its own metal", "650 °C": "unlimited growth, off the film's composition, with solid C favoured; the co-reactant by itself, from the clean face, goes on depositing its own metal"}, "°C": [100, 150, 200, 250, 300, 350, 400], "Ru in a cycle": [0, 0, 0, 0, 0, 0, 0.0089], "Al in a cycle": [0, 0, 0, 0, 0.068, 0.61, 12], "Ru from the precursor alone, with no sink for its carbon": [0, 0, 0, 0, 0, 0, 0], "Ru from the precursor alone, if its residues can form solids, and its carbon graphite, with no barrier": [0, 0, 0, 0, 0, 0, 0], "atoms from Al(CH3)3 alone, in one dose after a long exposure of the clean face": [0, 0, 0.0057, 0.021, 0.77, 8.5, 66], "still_changing_in_the_last_cycle": "300 °C", "C left in broken ligands by its first dose": [0, 0, 0, 0, 0, 0, 0], "at_350_°C_where_the_cycles_give_no_growth": {"left_on_each_nm2": {"Al*": 6.2, "Ru(CO)2*": 3.7}, "most_limiting_step": "Ru(CO)* → Ru* + CO*, in the dose and purge of H2. Its barrier on the bare face is 1.99 eV. Made ten times faster both ways, it raises the growth a few cycles later from 0.00015 to 0.0011, the most of 18 tried that pile up no residue. Over the last 20 of 200 more cycles the mean growth is 0.00045 with that haste, and 0.00029 without. It makes a bare adatom, which real growth may not need."}}, "optB88-vdW": {"outcomes": {"50 to 200 °C": "no growth of RuAl, with solid C favoured", "225 to 325 °C": "no growth of RuAl, with solid Al2O3 favoured", "350 to 375 °C": "no growth of RuAl, with solid Al2O3 favoured; the co-reactant by itself, from the clean face, goes on depositing its own metal", "400 to 425 °C": "growth, off the film's composition, with solid Al2O3 favoured; the co-reactant by itself, from the clean face, goes on depositing its own metal", "450 to 475 °C": "unlimited growth, off the film's composition, with solid Al2O3 favoured; the co-reactant by itself, from the clean face, goes on depositing its own metal", "500 to 525 °C": "unlimited growth, off the film's composition, with solid C favoured; the co-reactant by itself, from the clean face, goes on depositing its own metal", "550 °C": "unlimited growth, off the film's composition, with solid Al2O3 favoured; the co-reactant by itself, from the clean face, goes on depositing its own metal", "575 to 650 °C": "unlimited growth, off the film's composition, with solid C favoured; the co-reactant by itself, from the clean face, goes on depositing its own metal"}, "°C": [100, 150, 200, 250, 300, 350, 400], "Ru in a cycle": [0, 0, 0, 0, 0, 0.023, 0.34], "Al in a cycle": [0, 0, 0, 0.0058, 0.032, 0.27, 2.8], "Ru from the precursor alone, with no sink for its carbon": [0, 0, 0, 0, 0, 0, 0.068], "Ru from the precursor alone, if its residues can form solids, and its carbon graphite, with no barrier": [0, 0, 0, 0, 0, 0, 0.068], "atoms from Al(CH3)3 alone, in one dose after a long exposure of the clean face": [0, 0, 0.0087, 0, 0.0085, 0.28, 2.8], "still_changing_in_the_last_cycle": "325 °C", "C left in broken ligands by its first dose": [0.14, 0.23, 0.12, 0.054, 0.026, 0.012, 0.0094], "at_375_°C_where_the_cycles_give_no_growth": {"left_on_each_nm2": {"Al*": 9.2, "Ru(CO)2*": 2.5, "Ru(CO)*": 1.5}, "most_limiting_step": "Ru(CO)2* → Ru(CO)* + CO*, in the dose and purge of Al(CH3)3. Its barrier on the bare face is 1.98 eV. Made ten times faster both ways, it raises the growth a few cycles later from 0.1 to 0.26, the most of 11 tried that pile up no residue. Over the last 20 of 200 more cycles the mean growth is 0.27 with that haste, and 0.1 without."}}, "RPBE": {"outcomes": {"50 to 375 °C": "no growth of RuAl, with solid C favoured", "400 to 450 °C": "no growth of RuAl, with solid C favoured; the co-reactant by itself, from the clean face, goes on depositing its own metal", "475 °C": "unlimited growth, off the film's composition, with solid C favoured; the co-reactant by itself, from the clean face, goes on depositing its own metal", "500 to 525 °C": "unlimited growth, with solid C favoured; the co-reactant by itself, from the clean face, goes on depositing its own metal", "550 to 600 °C": "unlimited growth, off the film's composition, with solid C favoured; the co-reactant by itself, from the clean face, goes on depositing its own metal", "625 to 650 °C": "unlimited growth, with solid C favoured; the co-reactant by itself, from the clean face, goes on depositing its own metal"}, "°C": [100, 150, 200, 250, 300, 350, 400], "Ru in a cycle": [0, 0, 0, 0, 0, 0, 0], "Al in a cycle": [0, 0, 0, 0, 0.023, 0.047, 0.12], "Ru from the precursor alone, with no sink for its carbon": [0, 0, 0, 0, 0, 0, 0], "Ru from the precursor alone, if its residues can form solids, and its carbon graphite, with no barrier": [0, 0, 0, 0, 0, 0, 0], "atoms from Al(CH3)3 alone, in one dose after a long exposure of the clean face": [0, 0, 0, 0.021, 0.059, 0.11, 0.18], "still_changing_in_the_last_cycle": "300 and 375 to 425 °C", "C left in broken ligands by its first dose": [0, 0, 0, 0, 0, 0, 0], "at_400_°C_where_the_cycles_give_no_growth": {"left_on_each_nm2": {"Al*": 4.0, "Ru(CO)2*": 3.1, "Ru(CO)*": 0.78}, "most_limiting_step": "Ru(CO)* → Ru* + CO*, in the dose and purge of H2. Its barrier on the bare face is 2.17 eV. Made ten times faster both ways, it raises the growth a few cycles later from 0.002 to 0.017, the most of 16 tried that pile up no residue. Over the last 20 of 200 more cycles the mean growth is 0.0091 with that haste, and 0.004 without. It makes a bare adatom, which real growth may not need."}}, "rev-vdW-DF2, if every adsorbate crowds every other": {"50 to 200 °C": "no growth of RuAl, with solid C favoured", "225 to 325 °C": "no growth of RuAl, with solid Al2O3 favoured", "350 to 375 °C": "no growth of RuAl, with solid C favoured; the co-reactant by itself, from the clean face, goes on depositing its own metal", "400 to 425 °C": "growth, off the film's composition, with solid C favoured; the co-reactant by itself, from the clean face, goes on depositing its own metal", "450 to 550 °C": "unlimited growth, off the film's composition, with solid Al2O3 favoured; the co-reactant by itself, from the clean face, goes on depositing its own metal", "575 to 650 °C": "unlimited growth, off the film's composition, with solid C favoured; the co-reactant by itself, from the clean face, goes on depositing its own metal"}}, "one_simulated_cycle": {"about": "Cycle 66 of rev-vdW-DF2's simulation at 400 °C, on each nm². Only the largest amounts are given.", "doses": [{"dose": "Ru(CO)5", "gases_given_off_less_taken_up": {"CO(g)": 0.97, "Ru(CO)5(g)": -0.29}, "left_after_its_purge": {"Al*": 8.5, "Ru(CO)2*": 2.8, "Ru(CO)*": 1.2}, "change_in_solids": {"Al(s)": -0.16}}, {"dose": "Al(CH3)3", "gases_given_off_less_taken_up": {"CH3(g)": 11, "Al(CH3)3(g)": -4.0, "AlH(CH3)2(g)": 0.43, "CO(g)": 0.23}, "left_after_its_purge": {"Al*": 8.5, "Ru(CO)2*": 2.7, "Ru(CO)*": 1.2, "C2*": 0.069}, "change_in_solids": {"Al(s)": 2.9, "RuAl6(s)": 0.09}}, {"dose": "H2", "gases_given_off_less_taken_up": {"CO(g)": 0.23, "H2(g)": -0.073, "C2H2(g)": 0.068}, "left_after_its_purge": {"Al*": 8.5, "Ru(CO)2*": 2.5, "Ru(CO)*": 1.2}, "change_in_solids": {"Al(s)": -0.62, "RuAl6(s)": 0.09}}]}, "simulated_window_up_to_400_°C": {"rev-vdW-DF2": "none", "r²SCAN+rVV10": "none", "optB88-vdW": "none", "RPBE": "none", "agreement": "No functional has one.", "rev-vdW-DF2, if every adsorbate crowds every other": "none"}}